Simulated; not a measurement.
{"formula": "BaTi2O5", "space_group": "C2/m", "property": "lattice thermal conductivity", "of": {"temperature_K": 300}, "method": {"name": "harmonic phonons by finite displacements in r²SCAN", "program": "Our DFT code for the forces and phonopy 4.13 for the interpolation, with our own scripts for the force constants and sums", "known_error": "In our tests of r²SCAN, 11 of 136 crystals with a measured structure had an imaginary mode, and in 7 crystals whose lowest mode was at 20i to 73i cm⁻¹, VASP's lay within 9 cm⁻¹ of it."}, "notes": ["The remaining notes are on the crystal's structure and ground state.", "A measured crystal that otherwise matches it is reported with a distortion to a lower symmetry, which the calculated one lacks.", "A real form can lie above another if it is made at high pressure or temperature. DFT can also misrank two forms, as r²SCAN puts rutile above anatase, and hcp Co above bcc.", "The gap in r²SCAN is typically 20 to 30% too narrow, by our tests."], "caution": "Some of these results are doubtful; see the notes after them.", "structure": {"cell": {"a": 16.938, "b": 3.885, "c": 9.525, "beta": 103.04}, "sites": [["Ba", "2a", 0, 0, 0], ["Ba", "4i", 0.1311, 0, 0.4843], ["Ti", "4i", 0.2945, 0, 0.1267], ["Ti", "4i", 0.3331, 0, 0.8031], ["Ti", "4i", 0.4617, 0, 0.2907], ["O", "2d", 0, 0.5, 0.5], ["O", "4i", 0.0344, 0, 0.7085], ["O", "4i", 0.1756, 0, 0.1619], ["O", "4i", 0.2353, 0, 0.8996], ["O", "4i", 0.2887, 0, 0.6221], ["O", "4i", 0.3479, 0, 0.3133], ["O", "4i", 0.3923, 0, 0.0747], ["O", "4i", 0.4417, 0, 0.7882]], "relaxed_in": "r²SCAN", "starting_structure": "a calculated one from the Materials Project"}, "values": {"conductivity_W_per_m_K": null}, "ground_state": {"method": "r²SCAN", "program": "our DFT code", "energy_above_hull_meV_per_atom": 8, "magnetic_order": "none"}, "notes_on_the_results": {"notes": ["No conductivity was calculated, since the Boltzmann equation needs every phonon to be real.", "There are imaginary modes at 4 of the 6 wavevectors that were calculated. The lowest calculated mode is 239i cm⁻¹ at Γ. It has 63% of its kinetic energy on Ti and 37% on O, and moves the atoms mostly along b. So the crystal would distort at 0 K, unless zero-point motion prevents it. Heat can make such a structure stable, which harmonic phonons can't show.", "The remaining notes are on the crystal's structure and ground state.", "Another structure of this formula, one from the Materials Project in space group Pnma, lies 6 meV per atom below the crystal."]}, "run_times": {"this_property": ["Our DFT code, r²SCAN single point, 202 runs: from 14 s (24 atoms, 96 k-points) to 1.8 min (48 atoms, 48 k-points) on 16 vCPUs, summing to 2.5 h.", "Our DFT code, r²SCAN DFPT permittivity and Born charges with their ground state (24 atoms, 60 k-points, further k-points of its own for the field's response): 45 s on 16 vCPUs (AMD EPYC).", "phonopy, phonon spectrum and thermal properties from given force constants (24 atoms): 40 s on 4 vCPUs (Intel Xeon).", "phonopy, phonon density of states from given force constants (24 atoms): 14 s on 4 vCPUs (Intel Xeon).", "Together these used 40 vCPU-hours."]}}